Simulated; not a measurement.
{"formula": "Ba5In4Te4S7", "space_group": "Imm2", "property": "relaxed structure and ground state", "method": {"name": "r²SCAN+D4", "program": "dft", "in_general": "The crystal is relaxed with density functional theory in a plane-wave PAW code, using r²SCAN+D4, with spin. That is r²SCAN, a meta-GGA functional, with the D4 correction for dispersion forces. DFT starts from a learned potential's guess (PET-MAD or PET-OMat) where that lies near the starting structure, and from the starting structure too where the guess goes far. A few collinear magnetic orders are tried wherever a moment survives, and the relaxation keeps the starting symmetry unless such an order lowers it. All this is at 0 K, for perfectly ordered crystals, without zero-point energy, spin–orbit coupling or a Hubbard U. D4 adds an attraction between pairs of atoms, whose strength goes by their elements, their numbers of neighbours and their estimated charges, and a term for triples. For many elements the pairs' strength can change abruptly with the number of neighbours, which put steps of up to 40 meV per atom in the energies of their measured crystals as we scaled the cells. Such steps turned up with Be, Na, Mg, K, Ca, Cr, Mn, Fe, Co, Ni, Rb, Sr, Tc, Ru, Pd, In, Sn, Cs, Ba, Eu, Re, Os, Tl and Pb, though seldom with some of them. Smaller ones, of up to about 7 meV per atom, also turned up with some of the other elements, most often Mo and W.", "caveats": ["Spin–orbit coupling, which is left out, may narrow this gap. In our tests on 257 tellurides, pooled over methods from PBE and r²SCAN to hybrids and G₀W₀, it took 0.2 eV off the gap in the median, and up to 0.6."]}, "notes": ["The dispersion term of r²SCAN+D4 can change abruptly with an atom's number of neighbours. As we scaled measured crystals' cells, this put steps of up to 8 meV per atom in the energies of some with In, and of up to 10 meV per atom in the energies of some with Ba. We didn't check this crystal or its elements' references for such a step. One could make its cell and energy wrong."], "values": {"volume_Å3_per_atom": 31.89, "density_g_per_cm3": 4.9, "formation_energy_eV_per_atom": -1.569, "band_gap_eV": 1.68, "least_direct_gap_eV": 1.68, "magnetic_order": "none"}, "structure": {"cell": {"a": 4.397, "b": 39.253, "c": 7.389}, "sites": [["Ba", "2a", 0, 0, 0], ["Ba", "4d", 0, 0.1134, 0.1502], ["Ba", "4d", 0, 0.1843, 0.6501], ["In", "4d", 0, 0.302, 0.6286], ["In", "4d", 0, 0.446, 0.0089], ["Te", "4d", 0, 0.089, 0.6507], ["Te", "4d", 0, 0.2405, 0.062], ["S", "2b", 0, 0.5, 0.1828], ["S", "4d", 0, 0.3415, 0.882], ["S", "4d", 0, 0.3474, 0.3978], ["S", "4d", 0, 0.4477, 0.6752]], "relaxed_in": "r²SCAN+D4", "starting_structure": "a measured one from the Crystallography Open Database", "before_relaxation": {"space_group": "Imm2", "cell": {"a": 4.376, "b": 39.11, "c": 7.345}, "sites": [["Ba", "2a", 0, 0, 0], ["Ba", "4d", 0, 0.1141, 0.1521], ["Ba", "4d", 0, 0.1851, 0.652], ["In", "4d", 0, 0.3017, 0.6329], ["In", "4d", 0, 0.4457, 0.0138], ["Te", "4d", 0, 0.0891, 0.6554], ["Te", "4d", 0, 0.2405, 0.0737], ["S", "2b", 0, 0.5, 0.1836], ["S", "4d", 0, 0.3414, 0.8857], ["S", "4d", 0, 0.3464, 0.3995], ["S", "4d", 0, 0.4477, 0.6741]]}}, "measured": ["Measured at an unlisted temperature: a = 4.376 Å, b = 39.110 Å and c = 7.345 Å (Tan et al., Dalton Transactions, 2015; COD 7034476). The relaxed volume is 1.4% larger. In the measured cell, the relaxed fractional coordinates put every atom within 0.07 Å of its measured place."], "notes_on_the_results": {"notes": ["Relaxed Ba₅In₄Te₄S₇: space group Imm2, 20 atoms in the primitive cell, 31.89 Å³ per atom, 4.90 g/cm³", "Neighbours: Ba1 has 6 S (2 at 3.21 and 4 at 3.28 Å) and 2 Te at 4.34 Å. Ba2 has 6 S (2 at 3.26, 2 at 3.27 and 2 at 3.30 Å) and 2 Te at 3.81 and 3.82 Å. Ba3 has 4 S (2 at 3.12 and 2 at 3.13 Å) and 4 Te (3 at 3.74 and 1 at 3.76 Å). In1 has 2 S at 2.43 and 2.46 Å (94° apart) and 2 Te at 2.80 Å [InS₂Te₂, with angles of 94, 103, 108 and 121°]. In2 has 2 S at 2.47 and 2.48 Å (120° apart) and 2 Te at 2.80 Å [InS₂Te₂ tetrahedron, angles 103 to 120°]. Te1 has 2 In at 2.80 Å (104° apart) and 4 Ba (3 at 3.74 to 3.82 and 1 at 4.34 Å). Te2 has 2 In at 2.80 Å (103° apart) and 3 Ba (2 at 3.74 and 1 at 3.76 Å). S1 has 2 In at 2.48 Å (118° apart) and 2 Ba at 3.21 Å. S2, S3 and S4 have 1 In at 2.43 to 2.47 Å and 4 Ba at 3.12 to 3.30 Å. The shortest Ba–In distance is 3.98 Å.", "Formation energy: −1.569 eV per atom, from bcc Ba (space group Im-3m), fcc In (space group Fm-3m, not its usual form), trigonal Te (space group P3_121) and orthorhombic S₈ (space group Fddd).", "Magnetism: no moments survive from a start with parallel spins.", "Band gap (r²SCAN+D4): 1.68 eV, direct, at Γ. The valence bands are as high at the zone-boundary point k = (0, 1, 0), to within 0.01 eV. Spin–orbit coupling, which is left out, may narrow this gap. In our tests on 257 tellurides, pooled over methods from PBE and r²SCAN to hybrids and G₀W₀, it took 0.2 eV off the gap in the median, and up to 0.6. Here k is in the reciprocal axes of the conventional cell."]}, "run_times": {"this_calculation": ["r²SCAN+D4 single point (20 atoms, 15 k-points, spin-polarised): 48 s on 4 vCPUs (Intel Xeon).", "r²SCAN+D4 single point (20 atoms, 80 k-points): 12 s on 16 vCPUs (AMD EPYC).", "r²SCAN+D4 relaxation (20 atoms, 15 k-points, 5 steps): 10 s on 16 vCPUs (AMD EPYC).", "r²SCAN+D4 single point with band energies (20 atoms, 36 k-points, bands at 38 k-points): 31 s on 16 vCPUs (AMD EPYC).", "r²SCAN+D4 single point with band energies (20 atoms, 36 k-points, bands at 8 k-points): 32 s on 4 vCPUs (Intel Xeon).", "Together these used 19 vCPU-minutes."]}}